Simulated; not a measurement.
{"material": "amorphous In₇₇Ge₁₅Al₈ oxide", "family": "amorphous oxide semiconductors", "design": {"base": "In", "second": "Al", "second_percent": 8, "third": "Ge", "third_percent": 15, "fourth": null, "fourth_percent": 0}, "nominal_atomic_percent": {"Al": 3.11, "Ge": 5.83, "In": 29.9, "O": 61.17}, "method": "The learned potential PET-MAD-S 1.6 cooled 6 melts of about 101 atoms (starting temperature 3000 to 3500 K) at 67 to 77 K/ps, with its pressure corrected to DFT's, to 45% of their starting temperature, and then to 300 K in a few ps. r²SCAN+rVV10 then relaxed each glass's atoms and volume at 0 K. Springs kept the hot anions from pairing. So fast a quench leaves more disorder than a real glass has, and the composition may really crystallise or unmix. VASP then calculated the cells in r²SCAN+rVV10 at one k-point, without spin. A cell counts as relaxed if no force is over 0.15 eV/Å. A learned potential proposes how the ions follow a strain or a field, and directions in which it slides are pinned. That can leave one cell's modulus a fifth too high. The moduli are Voigt's averages, an upper bound. Neighbours are counted within 1.32 times the cation's usual distance to its three nearest anions, and their means are over the cations. The mean bond length averages each kind of bond's median. The formation energy is from the elements' crystals and molecules, whose runs had their own cutoff and k-meshes, with no correction. The electrons' responses are plain r²SCAN's. ε∞ is from our DFT code, by perturbation theory on a 3×3×3 mesh, with the cells as VASP had relaxed them. The ions' part of κ is VASP's, with Born charges from a finite field at one k-point. The spectrum is VASP's, of independent electrons on a 3×3×3 mesh, with the empty bands raised by HSE06's shift. Tauc's line is fitted where α is 30,000 to 200,000 per cm, and no gap is given where it ends well below the cells' lowest transitions. The index is at 633 nm, from our DFT code's ε∞, with that spectrum's dispersion.", "check_against_measurements": {"summary": "Against measurements on dense films and bulk glasses of oxides and oxynitrides, this method's mean error, and its root-mean-square error in a change, were: density 1% low and 5% (45 cases); Young's modulus 18% low and 21% (29 cases); index 1% high and 3% (34 cases); dielectric constant κ 3% low and 37% (76 cases); Tauc gap 13% low and 23% (31 cases, and 1 with no value). Over amorphous materials of all sorts, they were 1% high and 2% for 50 bond lengths, and 1% high and 13% for 53 coordination numbers. No formation energy or thermal conductivity was compared. Those cases had ε∞ from VASP's finite field at one k-point, so the index and κ with our DFT code's ε∞ haven't been compared with measurements.", "properties": {"density": {"bar": "met", "least_change_taken_as_resolved": "12%"}, "Young's modulus": {"bar": "missed, with an error in a change of 21% (23% among films), against a bar of 11% and 64% for predicting no change", "least_change_taken_as_resolved": "26%"}, "refractive index": {"bar": "missed, with an error in a change of 4.1% among films, against a bar of 3.5% and 19% for predicting no change", "least_change_taken_as_resolved": "7%"}, "dielectric constant κ": {"bar": "missed, with an error in a change of 37% (45% among films), against a bar of 15% and 90% for predicting no change", "least_change_taken_as_resolved": "57%"}, "mean bond length": {"bar": "missed, with an error in a change of 2.7% among films, against a bar of 2% and 22% for predicting no change", "least_change_taken_as_resolved": "4%"}, "mean coordination number": {"bar": "missed, with an error in a change of 13% (15% among films), against a bar of 10% and 69% for predicting no change", "least_change_taken_as_resolved": "17%"}}}, "density_g_per_cm3": {"mean": 6.317, "standard_error": 0.036, "cells": 6}, "youngs_modulus_gpa": {"mean": 104.765, "standard_error": 3.468, "cells": 6}, "refractive_index": {"mean": 2.087, "standard_error": 0.008, "cells": 4}, "static_dielectric_constant": {"mean": 14.274, "standard_error": 0.226, "cells": 4}, "mean_coordination": {"mean": 5.396, "standard_error": 0.07, "cells": 6}, "mean_bond_length_angstrom": {"mean": 2.092, "standard_error": 0.007, "cells": 6}, "formation_energy_ev_per_atom": {"mean": -1.904, "standard_error": 0.007, "cells": 6}, "reuss_lower_bound_on_youngs_modulus_gpa": 97.732, "neighbours": {"Al": {"O": {"number": 4.789, "median_distance_angstrom": 1.834}}, "Ge": {"O": {"number": 4.2, "median_distance_angstrom": 1.774}}, "In": {"O": {"number": 5.691, "median_distance_angstrom": 2.16}}, "O": {"Al": {"number": 0.246, "median_distance_angstrom": 1.834}, "Ge": {"number": 0.397, "median_distance_angstrom": 1.774}, "In": {"number": 2.784, "median_distance_angstrom": 2.16}}}, "notes_on_the_results": {"remarks": ["HSE06's highest filled and lowest empty levels at Γ, which may be a defect's, lie 2.29, 2.70, 2.18, 2.40 eV apart in the cells. It puts the six levels on each side of the gap 1.10 eV further apart, on average, than r²SCAN does.", "No Tauc gap is given, since the fitted line ends below the cells' lowest transitions.", "The cells' own indices are 2.101, 2.085, 2.097, 2.064, and those cells' mean density is 6.296 g/cm³."]}, "run_times": ["r²SCAN response to a field in our DFT code, 4 runs (98 to 103 atoms): 25 to 33 s each on one H100."]}